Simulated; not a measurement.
{"formula": "K2CuNbS4", "space_group": "Fddd", "property": "the gap and the moments in a hybrid functional", "method": {"name": "a hybrid functional, starting from the crystal as relaxed in r²SCAN+rVV10", "program": "dft", "settings": {"hybrid": "PBE0"}, "run_in": "PBE0", "as_run": ["The DFT code calculated the crystal as relaxed in r²SCAN+rVV10, with no atom moved, in PBE0, which has 25% exact exchange at every range, with the rest of exchange and correlation from PBE."], "in_general": "Bands and any moments are made self-consistent in the hybrid from the ground state's magnetic order, with atoms held and without spin–orbit coupling. The less a crystal screens, the more exact exchange it needs. In our tests against 125 nonmagnetic solids' measured gaps, HSE06 was mostly nearer where PBE0 gave under 5 eV, which averaged 0.5 too wide. PBE0 was nearer above. Beyond 6.5 eV both fell short. The DFT code gives the levels and the moments, and our own scripts find the band edges among them."}, "notes": ["The DFT code calculated the crystal as relaxed in r²SCAN+rVV10, with no atom moved, in PBE0, which has 25% exact exchange at every range, with the rest of exchange and correlation from PBE."], "values": {"band_gap_by_PBE0_in_eV": 3.71}, "structure": {"origin_choice": 2, "cell": {"a": 5.525, "b": 12.969, "c": 22.868}, "sites": [["K", "16g", 0.125, 0.125, 0.446], ["Cu", "8a", 0.125, 0.125, 0.125], ["Nb", "8b", 0.125, 0.125, 0.625], ["S", "32h", 0.1196, 0.2732, 0.9313]], "relaxed_in": "r²SCAN+rVV10", "starting_structure": "a measured one from the Crystallography Open Database"}, "notes_on_the_results": {"notes": ["Band gap (PBE0): 3.71 eV, indirect, from a point near k = (0.47, 0, 0) to a point near k = (0, 0, 0.72). The least direct gap is 3.93 eV, at a point near k = (0.47, 0, 0). r²SCAN+rVV10's own gap is 2.20 eV, and its least direct gap is 2.41 eV. Here k is in the reciprocal axes of the conventional cell."]}, "run_times": {"this_calculation": ["PBE0 single point with band energies (16 atoms, 30 k-points, bands at 5 k-points): 30 s on 16 vCPUs (AMD EPYC)."]}}